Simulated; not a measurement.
{"formula": "Mg2TeSe", "space_group": "Cm", "property": "point defect", "of": {"defect": "Se vacancy", "site": ["Se", "2a", 0.9257, 0, 0.2862]}, "method": {"name": "HSE06 supercell at one k-point, with the atoms held where r²SCAN+rVV10 left them after a search in PBEsol, and corrected for its size", "program": "VASP 6.6.1, with our DFT code for the band gap and the permittivities, and pydefect 0.10.1 for the correction", "known_error": "Seven anion vacancies' levels were 0.5 eV from measured ones on average."}, "notes": ["Charges from +2 to −2 were calculated, in a supercell of 48 atoms whose images lie 11.5 Å apart. There, at one mean-value k-point, away from Γ, VASP relaxed 14 defect structures with PBEsol, and then, with r²SCAN+rVV10, the best at each charge that the defect held. A relaxation stops, often at its first step in the second functional, once it is predicted to gain under 4 meV more in the first or 8 meV in the second, and that gain is counted. One that runs out of steps may have up to 50 meV left. The size correction (after Kumagai and Oba) uses a static permittivity of 7.0 to 7.1 by axis. Of two sites it is on the one that is lowest at a charge of +2, by 0.14 eV in PBEsol. Its other charges were started only there, and on another site its levels may differ.", "The remaining notes are on the crystal's structure and ground state.", "The gap in r²SCAN+rVV10 is typically 20 to 30% too narrow, by our tests.", "With spin–orbit coupling a gap in r²SCAN+rVV10 is usually too narrow, so it needn't be nearer the real one than the gap without."], "caution": "Some of these results are doubtful; see the notes after them.", "structure": {"cell": {"a": 14.476, "b": 4.377, "c": 7.567, "beta": 100.3}, "sites": [["Mg", "2a", 0, 0, 0], ["Mg", "2a", 0.2345, 0, 0.7426], ["Mg", "2a", 0.4795, 0, 0.4596], ["Mg", "2a", 0.7451, 0, 0.2121], ["Te", "2a", 0.4294, 0, 0.7971], ["Te", "2a", 0.6741, 0, 0.5307], ["Se", "2a", 0.1814, 0, 0.0488], ["Se", "2a", 0.9257, 0, 0.2862]], "relaxed_in": "r²SCAN+rVV10", "starting_structure": "a calculated one from the Alexandria database"}, "values": {"host_band_gap_eV": 3.01, "stable_charges": [2, 0, -1], "transition_levels": [{"charges": "+2/0", "above_valence_band_eV": 1.52, "below_conduction_band_eV": 1.5}, {"charges": "0/-1", "above_valence_band_eV": 2.8, "below_conduction_band_eV": 0.22}]}, "ground_state": {"method": "r²SCAN+rVV10", "program": "our DFT code", "energy_above_hull_meV_per_atom": 26, "magnetic_order": "none"}, "notes_on_the_results": {"notes": ["VASP then ran HSE06 on five of the defect's structures and on the perfect cell, with the atoms held. Those are the states that were stable in r²SCAN or might become so, and the hybrid hasn't tested any other charge. The valence-band top is the perfect cell's highest level, moved by r²SCAN's step from its k-point to the true top, and the gap of 3.0 eV is HSE06's by our DFT code. These values leave out spin–orbit coupling, which narrows the ground state's gap by 0.10 eV.", "As the Fermi level rises through the gap, the defect's charge goes from +2 to 0, then −1. (+2/0) lies 1.52 eV above the valence-band top and 1.50 eV below the conduction-band bottom. It takes more than one electron at once (negative U), and there the charge +1 lies 0.19 eV higher. (0/−1) lies 2.80 eV above the valence-band top and 0.22 eV below the conduction-band bottom.", "Counting from the valence-band top, the study from r²SCAN+rVV10's energies, in the same gap, has (+2/0) at 1.41 eV; (0/−1) at 2.76 eV.", "At a charge of +2, its 4 nearest Mg (at first 2.59 Å away) move about 0.8 Å outwards. At a charge of 0, its 4 nearest Mg (at first 2.59 Å away) move about 0.3 Å inwards. At a charge of −1, with one unpaired electron and 46% of the atoms' spin on three Mg, its 4 nearest Mg (at first 2.59 Å away) move by 0.3 to 0.5 Å inwards.", "HSE06 often makes so wide a gap too narrow, by a few tenths of an eV or, in the widest, by over 2 eV, so levels may lie further from one edge or both than is given, and one just inside the true gap may be missed.", "Another form of this crystal is 3 meV per atom lower, so this one may be unstable to a distortion that this supercell can't hold."]}, "run_times": {"this_property": ["Our DFT code, r²SCAN single point, 2 runs (8 atoms): 9 s (48 k-points) and 21 s (160 k-points) on 4 vCPUs (AMD EPYC).", "Our DFT code, r²SCAN single point with band energies, 3 runs (8 atoms, 48 k-points): from 12 s (bands at 16 k-points) to 26 s (bands at 97 k-points) on 4 vCPUs (AMD EPYC), summing to 50 s.", "Our DFT code, HSE06 single point with band energies (8 atoms, 48 k-points, bands at 1 k-point): 46 s on 16 vCPUs (AMD EPYC).", "Our DFT code, r²SCAN single point with band energies (8 atoms, 80 k-points, bands at 4 k-points): 24 s on 4 vCPUs (Intel Xeon).", "Our DFT code, r²SCAN DFPT Γ-point phonons, permittivity and Born charges with their ground state (8 atoms, 72 k-points, further k-points of its own for the field's response): 55 s on 16 vCPUs (Intel Xeon).", "pydefect, finite-size charge corrections, 19 runs: 2 to 3 s each on 4 vCPUs, summing to 41 s.", "Its runs, timed or not, include those on the perfect crystal, and the semilocal search for the defect's structures."]}}